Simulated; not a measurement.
{"formula": "Sr2NiSbO6", "space_group": "C2/m", "property": "electric field gradients and quadrupole couplings", "method": {"name": "r²SCAN+U (U = 2.4 eV on Ni)", "program": "our DFT code", "known_error": "In our tests on 74 crystals, none a known magnet or with a U, 83 quadrupole couplings lay typically 10% from the measured ones, but small ones can be far off, and in four salts with nearly degenerate d orbitals Fe's Mössbauer splittings were mostly 1.6 to 3 times too large."}, "notes": ["The gradients are for atoms at rest. Vzz is the tensor's principal value of largest size. A coupling is the size of eQVzz/h, for the isotope's tabulated quadrupole moment Q (Stone, IAEA, INDC(NDS)-0833, 2021). A site's number counts its element's sites in the structure's order.", "Spin–orbit coupling is left out, which can move the gradients at and beside Sb. In our tests it moved some heavy elements' by next to nothing, and Bi's in Bi₂Se₃ by over half.", "The gradient at Ni is less sure than the known error says. In our repeats of gradients over 0.3 × 10²¹ V/m² that passed our other checks, our DFT code's and VASP's sizes differed by over a quarter at 17 of 48 sites of Ni and 12 of 44 of Ir, against 4% of all others.", "The gradients are those of the magnetic state, whose order, uneven filling of the orbitals or slight distortion can give a site a gradient or an asymmetry that the structure's symmetry forbids. Where it makes a site's atoms differ, the largest is given. An NQR line leaves out the hyperfine field of that order, which would split it.", "The remaining notes are on the crystal's structure and ground state.", "r²SCAN+U can choose the wrong magnetic order, or give one to a crystal that really has none.", "With a U, an order of the d orbitals can distort a crystal far more than it really does."], "caution": "Some of these results are doubtful; see the notes after them.", "values": {"sites": {"Sr": {"Vzz_1e21_V_per_m2": -2.11, "asymmetry": 0.99, "isotope": "87Sr", "quadrupole_coupling_size_MHz": 15.6, "highest_NQR_line_MHz": 2.38}, "Ni": {"Vzz_1e21_V_per_m2": -2.22, "asymmetry": 0.01, "isotope": "61Ni", "quadrupole_coupling_size_MHz": 8.7, "highest_NQR_line_MHz": 4.35}, "Sb": {"Vzz_1e21_V_per_m2": -9.74, "asymmetry": 0.09, "Vzz_axis": "towards a neighbouring O", "isotope": "121Sb", "quadrupole_coupling_size_MHz": 128, "highest_NQR_line_MHz": 38.3}, "O1": {"Vzz_1e21_V_per_m2": 11.9, "asymmetry": 0.02, "isotope": "17O", "quadrupole_coupling_size_MHz": 7.35, "highest_NQR_line_MHz": 2.2}, "O2": {"Vzz_1e21_V_per_m2": 13.7, "asymmetry": 0.09, "isotope": "17O", "quadrupole_coupling_size_MHz": 8.51, "highest_NQR_line_MHz": 2.55}}}, "structure": {"cell": {"a": 9.695, "b": 5.475, "c": 5.525, "beta": 123.66}, "sites": [["Sr", "4i", 0.2525, 0, 0.7598], ["Ni", "2a", 0, 0, 0], ["Sb", "2d", 0, 0.5, 0.5], ["O", "4i", 0.2602, 0, 0.3102], ["O", "8j", 0.0299, 0.2466, 0.7842]], "relaxed_in": "r²SCAN+U (U = 2.4 eV on Ni)", "starting_structure": "a calculated one from the Open Quantum Materials Database"}, "ground_state": {"method": "r²SCAN+U", "program": "our DFT code", "energy_above_hull_meV_per_atom": 41, "magnetic_order": "ferromagnetic"}, "notes_on_the_results": {"notes": ["By Löwdin's projections, Sb's p orbital along the axis of Vzz holds 0.60 electrons, and the two across it 0.59 each on average. These counts move charge from anions to cations, so they compare only between sites with like neighbours, and to about 0.03 electron. In our tests an imbalance of under 0.2 electron followed the gradient poorly.", "At Sr, Ni, O1 and O2, a coarser mesh of k-points may change the gradient by up to a quarter, or by 0.04 × 10²¹ V/m² where it is small.", "Where the asymmetry is near 1, Vzz's sign and axis say little.", "The remaining notes are on the crystal's structure and ground state.", "The crystal's relaxation began in space group Fm-3m with 10 atoms in the primitive cell, and didn't keep that symmetry.", "The electrons with a U may settle in several states, and this is the lowest that a search found in this cell.", "The crystal comes out as a metal with its U, which suits insulators: a U favours moments, and an order of charges or orbitals that would open a gap can be missed."]}, "run_times": {"this_property": ["Our DFT code, r²SCAN+U single point with electric field gradients, 2 runs (10 atoms, spin-polarised): 88 s (1,536 k-points) and 2.8 min (15×15×15 k-mesh) on 16 vCPUs (AMD EPYC).", "Our DFT code, r²SCAN+U single point (10 atoms, 800 k-points, spin-polarised): 61 s on 16 vCPUs (AMD EPYC).", "Together these used 85 vCPU-minutes."]}}